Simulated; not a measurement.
{"formula": "Ba5InSi2", "space_group": "I4/mcm", "property": "orbital make-up of the electronic states", "method": {"name": "r²SCAN, with Löwdin's projections of the states", "program": "our DFT code", "known_error": "In our tests on 61 crystals, our DFT code and VASP agreed within 0.05 eV on a centre and 1 point on a share nine times in ten, but another choice of orbitals often changes a share by 10 to 60% of itself, and typically moves a centre by 0.1 eV, or by 0.3 for an early metal's d and 0.7 for a metal's p."}, "notes": ["Our DFT code projects the states on free atoms' orbitals, made orthogonal by Löwdin's method, and our own script averages over energy, so counts and shares are approximate.", "A shell's centre is the mean energy of the middle 80% of its filled states, over all its element's atoms, and its marks are the means around their 10% and 90% points. Its count includes its share of the bonds, so a formally empty shell has one too.", "Energies are from the Fermi level, and states are counted down to −17 eV. A shell may have gaps between its marks, so its centre is a mean and needn't be a level. Weight in a distant band can pull a mark far out, and the centre too.", "Densities of states are of both spins, and are converged to about 5%, except beside narrow peaks and in dips. Those at the Fermi level are averaged over about 0.1 eV, so beside a steep edge they take in its tail.", "The rest of the states lies in shells that aren't named, such as most elements' outer s, or in no orbital, as between the atoms. Most metals' empty p shells aren't projected on, so their neighbours' counts and shares take in part of that weight.", "The empty d shell of Ba is projected on for the shares, and not for the counts.", "The d shell of Ba is wide enough to take in part of the neighbours' states, so its weight at the Fermi level can be too high.", "These states are calculated without spin–orbit coupling, which would split Ba 5p and In 5p."], "caution": "The crystal's structure or ground state is in some doubt; see the notes after the results.", "structure": {"cell": {"a": 8.652, "c": 17.428}, "sites": [["Ba", "4c", 0, 0, 0], ["Ba", "16l", 0.1774, 0.6774, 0.1348], ["In", "4a", 0, 0, 0.25], ["Si", "8h", 0.3994, 0.8994, 0]], "relaxed_in": "r²SCAN", "starting_structure": "a calculated one from the Alexandria database"}, "values": {"filled_shells": {"Ba 5p": {"electrons_per_atom": 6.0, "centre_eV": -14.18, "lower_mark_eV": -14.6, "upper_mark_eV": -13.9}, "In 5s": {"electrons_per_atom": 1.7, "centre_eV": -4.9, "lower_mark_eV": -5.3, "upper_mark_eV": -4.1}, "In 5p": {"electrons_per_atom": 3.3, "centre_eV": -0.77, "lower_mark_eV": -2.7, "upper_mark_eV": -0.3}, "Si 3p": {"electrons_per_atom": 4.0, "centre_eV": -1.43, "lower_mark_eV": -4.2, "upper_mark_eV": -0.3}}, "states_at_the_fermi_level_per_eV_per_atom": 0.48, "mean_states_per_eV_per_atom_in_ranges_from_the_fermi_level": {"−1.5 to 0 eV": 0.77, "−0.3 to 0 eV": 0.58, "0 to 0.3 eV": 0.45, "0 to 1.5 eV": 0.98}, "shares_at_the_fermi_level_percent": {"Ba 5d": 42, "In 5p": 27, "Si 3p": 21, "the rest": 10}, "states_at_the_fermi_level_per_eV_per_atom_of_its_element": {"Ba 5d": 0.32, "In 5s": 0.009, "In 5p": 1.01, "Si 3p": 0.41}}, "ground_state": {"method": "r²SCAN", "program": "our DFT code", "energy_above_hull_meV_per_atom": 4, "magnetic_order": "ferromagnetic"}, "notes_on_the_results": {"notes": ["Within 1.5 eV of the Fermi level the density of states, per eV and atom and averaged over about 0.1 eV, is highest (1.81) at +1.20 eV. Within 1.5 eV of the Fermi level it is lowest (0.092) at −1.35 eV.", "The remaining notes are on the crystal's structure and ground state.", "DFT often gives a metal weak moments that the real one lacks, so this one's may not be real."]}, "run_times": {"this_property": ["Our DFT code, r²SCAN single point with density of states, 2 runs (16 atoms, 5×5×5 k-mesh, 9×9×9 k-mesh for the density of states, spin-polarised): 2.2 to 2.4 min each on 16 vCPUs (AMD EPYC).", "Of these, the runs added for the analysis of the shells (methods run: r²SCAN) used 36 vCPU-minutes.", "Of these, the runs added for the analysis of the Fermi level (methods run: r²SCAN) used 39 vCPU-minutes.", "A calculation may also rest on runs that weren't added for it."]}}